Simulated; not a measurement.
{"formula": "Bi2CuMnSe5", "space_group": "Cmc2_1", "property": "magnetic moments under pressure", "method": {"name": "r²SCAN+rVV10, from cells of slightly less and more volume with the shape and atoms relaxed, at 0 K", "program": "dft", "known_error": "In our tests of r²SCAN on three strongly magnetic metals, the net moment's fall with pressure was within 12% of the measured one in two of them, but three times too small in YFe₂, and in 29 crystals whose d ln m/d ln V was 1 or more, another meta-GGA found no magnetic order in half, and typically differed by a factor of two in the rest."}, "notes": ["The values leave out spin–orbit coupling.", "The remaining notes are on the crystal's structure and ground state.", "Without a U, r²SCAN+rVV10 can turn an insulating sulfide or selenide with moments into a metal, as r²SCAN did GaV₄S₈ in our tests, though most such metals had no gap in HSE06 either.", "r²SCAN+rVV10 can give a metal moments that are too large, or that the real one lacks, and can choose the wrong order."], "values": {"log_moment_slope_with_log_volume": 0.09, "hydrostatic_bulk_modulus_GPa": 25.8}, "structure": {"cell": {"a": 3.949, "b": 17.883, "c": 12.125}, "sites": [["Bi", "4a", 0, 0.1004, 0], ["Bi", "4a", 0, 0.1354, 0.3954], ["Cu", "4a", 0, 0.4179, 0.1873], ["Mn", "4a", 0, 0.1996, 0.7298], ["Se", "4a", 0, 0.0496, 0.7842], ["Se", "4a", 0, 0.2907, 0.3791], ["Se", "4a", 0, 0.3006, 0.0883], ["Se", "4a", 0, 0.3486, 0.7344], ["Se", "4a", 0, 0.4913, 0.0206]], "relaxed_in": "r²SCAN+rVV10", "starting_structure": "a calculated one from the Alexandria database"}, "ground_state": {"method": "r²SCAN+rVV10", "program": "dft", "energy_above_hull_meV_per_atom": 65, "magnetic_order": "ferromagnetic"}, "notes_on_the_results": {"notes": ["With 2% less and more volume (steps of 0.02 in ln V), and the shape and atoms relaxed, in the same magnetic order, the pressure changes by +0.58 and −0.45 GPa, which is a bulk modulus of 25.8 GPa. Each 1% of volume changes a by 0.28%, b by 0.58% and c by 0.14%.", "The integral of the spin density's size, which is 0.56 μB per atom, changes by −0.27% when squeezed and by +0.09% when stretched, so d ln m/d ln V is 0.09. The net moment doesn't change."]}, "run_times": {"this_property": ["r²SCAN+rVV10 relaxation in a fixed cell, 8 runs (18 atoms, 240 k-points, spin-polarised): from 2.1 min (3 steps) to 9.9 min (9 steps) on 16 vCPUs (Intel Xeon), summing to 39 min."]}}